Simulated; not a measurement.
{"formula": "CoSnS", "space_group": "P2_1/c", "property": "band gap under pressure", "method": {"name": "r²SCAN, from cells of slightly less and more volume with the shape and atoms relaxed, at 0 K", "program": "dft", "known_error": "In our tests of r²SCAN on nine mostly stiff crystals without moments, the gap's dE/d ln V was on average 1.0 eV from the measured one and its dE/dP 7 meV per GPa, though a soft crystal's error per GPa can be many times that."}, "notes": ["The slopes leave out spin–orbit coupling, which can change them.", "The remaining notes are on the crystal's structure and ground state.", "r²SCAN puts the magnetic metals Cr, Fe and Co too low in energy beside many of their compounds, so this crystal's energy above the hull may be too high."], "caution": "Some of these results are doubtful; see the notes after them.", "values": {"gap_slope_with_pressure_meV_per_GPa": 1.9, "gap_slope_with_log_volume_eV": -0.22, "least_direct_gap_slope_with_log_volume_eV": -2.17, "hydrostatic_bulk_modulus_GPa": 119}, "structure": {"cell": {"a": 6.027, "b": 5.924, "c": 6.02, "beta": 112.75}, "sites": [["Co", "4e", 0.1923, 0.0201, 0.192], ["Sn", "4e", 0.3534, 0.6351, 0.1282], ["S", "4e", 0.1436, 0.1373, 0.8278]], "relaxed_in": "r²SCAN", "starting_structure": "a guess, made by putting other elements into another crystal's structure, and relaxing or resizing it with learned potentials"}, "ground_state": {"method": "r²SCAN", "program": "dft", "energy_above_hull_meV_per_atom": 4, "band_gap_eV": 0.21, "band_gap_with_spin_orbit_eV": 0.21, "magnetic_order": "none"}, "notes_on_the_results": {"notes": ["With 1% less and more volume (steps of 0.01 in ln V), and the shape and atoms relaxed, the pressure changes by +1.22 and −1.16 GPa, which is a bulk modulus of 119 GPa. Each 1% of volume changes a by 0.33%, b by 0.31% and c by 0.32%, and the angles too.", "The r²SCAN gap changes by +2 meV when squeezed and by −2 meV when stretched, so dE/d ln V is −0.22 eV and dE/dP is 1.9 meV per GPa.", "The least direct gap changes by +20 meV when squeezed and by −24 meV when stretched, so its dE/d ln V is −2.17 eV and its dE/dP is 18.3 meV per GPa.", "A slope of under 1 eV in the volume is within the method's error, so even its sign is unsure.", "The remaining notes are on the crystal's structure and ground state.", "An estimate puts this formula's other structure higher. It rests on a stored DFT result in the DFT code's r²SCAN+rVV10, shifted by a fit to the scale of the DFT code's r²SCAN. Only the shift depends on a structure that a learned potential relaxed.", "In r²SCAN, a gap as narrow as this crystal's is often half the real one, or less."]}, "run_times": {"this_property": ["r²SCAN relaxation in a fixed cell, 7 runs (12 atoms, 192 k-points): from 9 s (1 step) to 19 s (5 steps) on 16 vCPUs (AMD EPYC), summing to 98 s.", "r²SCAN single point with band energies, 3 runs (12 atoms, 120 k-points, bands at 202 k-points): 13 s each on 16 vCPUs (AMD EPYC), summing to 39 s.", "Together these used 37 vCPU-minutes."]}}